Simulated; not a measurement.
{"title": "A matched pair for the selective deposition of Mo: MoO₂Cl₂, with aniline as the inhibitor, on TaN(100) and on HfO₂", "precursor": "MoO₂Cl₂ [dichlorodioxomolybdenum]", "inhibitor": "aniline", "co-reactant": "H₂ [hydrogen]", "series": ["Selective deposition: MoO₂Cl₂ [dichlorodioxomolybdenum], after aniline, on two surfaces. The first is each member in turn, and the second is amorphous HfO₂ with 6.7 OH per nm²", "Selective deposition: MoO₂Cl₂ [dichlorodioxomolybdenum], after each inhibitor, on two surfaces. The first is bare cubic TaN(100), distorted, and the second is amorphous HfO₂ with 6.7 OH per nm²"], "method": "Plane-wave PAW DFT, on periodic slabs. Learned potentials quenched any glass and proposed the poses and paths, and r²SCAN+rVV10 refined the lowest, so it gives the structures, bond lengths and charges. The other functionals' energies are single points on those structures, with hybrids only where the slab has a gap. A lower pose or path may exist, and only a few sorts of first reaction were searched. On a layer those were up to three sorts at what is left of the surface, and one attack on the inhibitor.", "known_errors": "Such calculations failed our test of whether they predict a measured selectivity. A kinetic rule, which we fixed beforehand, turned their energies into a call of growth on one surface, on the other, or with no selectivity. It was right for 22 of 50 published cases (44%), where always saying “no selectivity” is right for 25. Of the 25 selective cases it got 6 and had 3 backwards, and it called 9 of the other 25 selective. Where all the functionals agreed it was right for 19 of 38. On 24 further cases it got 11, as does that same guess. This tests the slabs, the energies and that rule together, and says nothing of any one energy's accuracy. The simpler comparisons of rates that are given here weren't tested themselves, and neither they nor the methods' agreement should be read as a forecast of whether or where a film grows. Each surface is one small, ideal patch, which is taken to stay as it is. A rate is that of the most reactive site that was found, however scarce, so a face with few such sites can seem as reactive as one with many. Steps, grain boundaries, dirt, later reactions, the precursor's decomposition in the gas and the growth of nuclei are left out, so a ratio of first steps' rates isn't a film's selectivity. This method's transition states missed our check against measurements: r²SCAN+rVV10 put 18 of 19, mostly of small molecules on silicon and metals, lower against the gas than experiments do, and was off by 0.38 eV on average (76% of their mean size, or 3.7 decades in a rate at 250 °C), and rev-vdW-DF2 by 0.30 eV (59%). A second check judged r²SCAN+rVV10's mean errors by pass marks that we fixed beforehand. Its measurements are mostly of small molecules, and its desorptions mostly of weakly bound ones, near 200 K. The 55 free-energy barriers to desorption from metals were 22% off, mostly too high, which passes, but is no better than guessing one value for all (rev-vdW-DF2 was 30% off, mostly too low, and misses). Without Au and Ag r²SCAN+rVV10's error is 32%, which would miss. The 31 on bare oxides and graphite were 18% off, which passes (rev-vdW-DF2 was 29% off, and misses). The 20 prefactors of desorption were 1.5 decades off, mostly too high, which only just passes, but is no better than guessing one value for all. The 16 free-energy barriers to a first reaction on metals were 26% off, mostly too low, which misses (rev-vdW-DF2 was 26% off, mostly too low, and misses). The 14 free-energy barriers to a layer's decomposition on metals were 51% off, mostly too high, which misses, and is no better than guessing one value for all (rev-vdW-DF2 was 50% off, and misses). The worst was four times too high, in a perfect layer that left its fragments no free site, and 3 more layers gave no value. The 10 chances that a precursor reacts at a collision were 4.2 decades off, too high in 8, which misses, and is no better than guessing one value for all (rev-vdW-DF2 was 4.0 decades off, too high in 8, and misses). About half of those references are our estimates from the dose that saturates a face, whereas the calculation is for its best site. The 12 chances that H₂ or CH₄ reacts at a collision with a metal were 1.6 decades off, too high in 12, which passes (rev-vdW-DF2 was 1.0 decades off, too high in 10, and passes). The 43 full layers' densities were 27% off, which misses. On metals the outcome was right for 42 of 43 molecules that react on heating, and 18 of 27 that leave whole, which misses. Another 5 of its slowest cases hadn't ended. No rate was checked for a precursor of Mo, Ru or Hf, on a native oxide, or for any precursor on a layer. The TaN(100) slab isn't in its lowest form. The values here count from the slab as it was prepared, unless they say otherwise. We didn't test whether a state has taken a lower form. Our TaN(100) has only three planes, which may be too few. ", "definitions": "Energies are electronic ones, in eV, with no zero-point term. A binding energy, a top and a reaction energy count from the surface and the molecule apart, and are negative where they lie lower. A reaction's top is its highest saddle, or what stands in for one, and its products may lie higher still. Its barrier is that top above the whole molecule's bound state, as it's given. No barrier was searched between that state and the gas or a path's start, so the desorption barrier is taken as the binding's size. A reaction's values are those of the site where its path was followed, and its product may lie lower at another. A table of the fastest reaction's rates takes each method's own fastest at each temperature. But on a layer each reaction's way in from the gas was followed too, and gives the top where it's the harder step. A layer's loss counts from the intact layer, with any co-reactant apart. It's that of one of the better-held molecules, so a weaker one may go sooner, and the last ones later. A method that has no value for it is given r²SCAN+rVV10's in the fates. Those and the uptakes are a freshly dosed layer's, before any co-reactant. A star marks what is bound to the surface, and ·H a molecule or ligand that has taken up a hydrogen.", "rates": {"about": "Rates are by transition-state theory, from each named method's energies on r²SCAN+rVV10's structures, with a value for each temperature. The spread is the range of the methods' logarithms. rev-vdW-DF2 and optB88-vdW are close kin, so their agreement shows little. Gases are ideal, with their translation, rigid rotation, symmetry number and spin. Calculated vibrations are r²SCAN+rVV10's harmonic ones, of the whole molecule and of the surface's light atoms that it engages. A small imaginary one counts as real, and any under 50 cm⁻¹ is raised to that. Vibrations from the clean face are r²SCAN+rVV10's harmonic ones for the same sort of state without the inhibitor, so they leave out any entropy that crowding takes. Estimated vibrations come from a rule of ours, which turns a gas's rigid motions into soft vibrations and is fitted to calculated ones, so their prefactors are only typical ones. On 919 calculated states, most of them outside that fit, it misses the free energy's thermal part by 12% on average (about 13-fold in a rate at 280 °C), and by far more with bulky ligands, so it's shifted to match a like calculated state where there is one. Every site is taken to cover 0.2 nm², to match the calculated one, to ignore its neighbours and to trap each molecule that strikes it while it's empty. Desorption follows from that by detailed balance. “At once” marks a constant over kT/h, about 10¹³ s⁻¹, where this theory fails and no spread is given. A reaction's rate is how fast an unreacted site is converted for good, if that were its only reaction. A product can fall back until its by-product leaves, or until a further step uses it up, which is assumed to take a second. Only the time that a site spends unreacted is counted, so a rate can exceed that step's. A layer's group that leaves as a molecule counts as lost only once it's in the gas. An H atom that splits off an arriving molecule on a metal is assumed not to return. The rate includes the wait for a molecule, so it can't exceed the collisions, and methods that all reach that limit may still differ on the barrier. Tunnelling, other conformers and a weakly bound molecule's free gliding are left out, so the spread isn't the whole error. These are single steps on an ideal face, and not rates of growth.", "celsius": [250, 400, 550], "pressures_Pa": {"inhibitor": 100, "co-reactant": 100}}, "surfaces": {"TaN(100)": {"is": "bare cubic TaN(100), distorted", "note": "Real cubic TaN has vacancies. This perfect, thin slab distorts, which lifts one top N in four and lowers the energy by about 0.17 eV for each top Ta. That pattern is this cell's, not a measured one, and an adsorbate can change it.", "work_function_eV": {"r²SCAN+rVV10": 3.34}}, "HfO₂": {"is": "amorphous HfO₂ with 6.7 OH per nm²", "note": "This is one patch of 1.2 nm² of one glass, whose sites differ from each other and from other patches'.", "slab's_band_edges_from_the_vacuum_eV": {"r²SCAN+rVV10": {"highest_filled": -5.69, "lowest_empty": -1.4}, "HSE06-D3(BJ)": {"highest_filled": -6.39, "lowest_empty": -1.07}}}}, "precursor_on_the_clean_surfaces": {"HfO₂": {"cell": "1.19 nm², 105 atoms before the gas, 1×1 k-points and 540 eV", "doubts": ["Some of these results are doubtful; see the notes after them."], "whole_molecule": {"held_by": "2 bonds between its Mo and the face's O, 1 bond between its O and the face's Hf, 1 hydrogen bond between its Cl and the face's H and 1 hydrogen bond between its O and the face's H", "shortest_distances_Å": {"its Mo to the face's O": 2.07, "its O to the face's Hf": 2.21, "its Cl to the face's H": 2.14}, "its_most_stretched_bond": "Mo–Cl, by 9%", "bader_charge_of_the_bound_molecule_e": -0.22, "binding_energy_eV": {"r²SCAN+rVV10": -1.92, "rev-vdW-DF2": -1.5, "optB88-vdW": -1.7, "HSE06-D3(BJ)": -1.88, "ωB97M-V": -1.86, "spread": "0.42 eV (22%)"}, "vibrations": "calculated", "desorption": {"log10_prefactor_per_second_at_400_C": 18.1, "log10_rate_constant_per_second": {"r²SCAN+rVV10": [0.8, 4.7, 7.1], "rev-vdW-DF2": [4.8, 7.8, 9.7], "optB88-vdW": [3.0, 6.4, 8.5], "HSE06-D3(BJ)": [5.0, 7.4], "ωB97M-V": [1.4, 5.1, 7.5]}}}, "fastest_reaction_by_r²SCAN+rVV10_at_400_C": {"equation": "O–H* + MoO₂Cl₂ → O–MoO₂Cl* + HCl", "doubts": ["Some of these results are doubtful; see the notes after them."], "sort": "exchange of its Cl with the face's O–H", "lengths_at_its_top_Å": {"O–H, parting": 1.37, "H–Cl, forming": 1.44, "Mo–O, forming": 1.89}, "reaction_energy_with_the_by_product_in_the_gas_eV": {"r²SCAN+rVV10": -1.02, "rev-vdW-DF2": -0.77, "optB88-vdW": -0.89, "HSE06-D3(BJ)": -1.1, "ωB97M-V": -1.01, "spread": "0.33 eV (32%)"}, "the_same_with_the_product_settled_to_a_lower_form_which_the_rates_do_not_use_eV": {"r²SCAN+rVV10": -1.22, "rev-vdW-DF2": -0.93, "optB88-vdW": -1.05, "HSE06-D3(BJ)": -1.31, "ωB97M-V": -1.21, "spread": "0.38 eV (31%)"}, "desorption_barrier_of_the_by_product_eV": {"r²SCAN+rVV10": 0.36, "rev-vdW-DF2": 0.33, "optB88-vdW": 0.36, "HSE06-D3(BJ)": 0.38, "ωB97M-V": 0.28, "spread": "0.10 eV (28%)"}, "vibrations": "calculated", "log10_prefactor_per_second_at_400_C": 12.4, "notes_on_the_results": {"doubts": ["An approximate top stands in for its transition state, so its rate is rough.", "Its top is a saddle that a separate search of ours found, and wasn't converged again here."]}}, "other_reactions": [{"equation": "MoO₂Cl₂ → MoO₂Cl* + Cl*", "doubts": ["Some of these results are doubtful; see the notes after them."], "notes_on_the_results": {"doubts": ["At 400 °C its product mostly falls back.", "One of its bonds parts where no saddle was located, so its saddle is that of another stage.", "Its saddle is very loose, or another motion's."]}}, {"equation": "O–H* + MoO₂Cl₂ → O–MoOCl₂(OH)*", "doubts": ["Some of these results are doubtful; see the notes after them."], "notes_on_the_results": {"doubts": ["At 400 °C its product mostly falls back.", "Its reaction energy is that of a lower form of the product, to which no way was calculated."]}}], "notes_on_the_results": {"doubts": ["D3's coefficients for Mo switch near these structures, by a step of about 0.09 eV for each such atom, so HSE06-D3(BJ)'s values are less sure."]}}}, "inhibitor_on_the_clean_surfaces": {"TaN(100)": {"cell": "1.54 nm², 96 atoms before the gas, 3×3 k-points and 510 eV", "doubts": ["Some of these results are doubtful; see the notes after them."], "whole_molecule": {"held_by": "5 bonds between its C and the face's Ta", "shortest_distances_Å": {"its C to the face's Ta": 2.34}, "its_most_stretched_bond": "C–C, by 11%", "bader_charge_of_the_bound_molecule_e": -0.93, "binding_energy_eV": {"r²SCAN+rVV10": -2.37, "rev-vdW-DF2": -2.13, "optB88-vdW": -2.14, "spread": "0.24 eV (10%)"}, "vibrations": "calculated", "desorption": {"log10_prefactor_per_second_at_400_C": 18.7, "log10_rate_constant_per_second": {"r²SCAN+rVV10": [1.4, 4.5], "rev-vdW-DF2": [-1.2, 3.3, 6.1], "optB88-vdW": [-1.4, 3.2, 6.0]}}}, "fastest_reaction_by_r²SCAN+rVV10_at_400_C": {"equation": "aniline → NHPh* + H*, by N–H scission, with the H going to the face's N", "doubts": ["Some of these results are doubtful; see the notes after them."], "sort": "scission of its N–H bond at the face's N", "lengths_at_its_top_Å": {"N–H, parting": 1.33, "H–N, forming": 1.29}, "bader_charge_of_the_gas's_atoms_at_its_end_e": -0.32, "reaction_energy_eV": {"rev-vdW-DF2": -1.63, "optB88-vdW": -1.77}, "vibrations": "calculated and estimated", "log10_prefactor_per_second_at_400_C": 13.8, "notes_on_the_results": {"doubts": ["By r²SCAN+rVV10 at 400 °C its H could return within a second, so its rate holds only if that H is carried off.", "Its reaction energy is that of a lower form of the product, to which no way was calculated."]}}, "other_reactions": [{"equation": "aniline → C₆H₆N* + H*, by C–H scission, on the face's metal atoms", "doubts": ["Some of these results are doubtful; see the notes after them."], "r²SCAN+rVV10": {"reaction_energy_eV": -2.5}, "notes_on_the_results": {"doubts": ["Its reaction energy is that of a lower form of the product, to which no way was calculated."]}}, {"equation": "aniline → NHPh* + H*, by N–H scission, on the face's metal atoms", "r²SCAN+rVV10": {"reaction_energy_eV": -2.45}}], "notes_on_the_results": {"doubts": ["The single point of the bound molecule has a force of 0.13 eV/Å, where the run that made its structure had 0.02. That run had no spin, and the single point has moments."]}}, "HfO₂": {"cell": "1.19 nm², 105 atoms before the gas, 1×1 k-points and 540 eV", "whole_molecule": {"held_by": "1 bond between its N and the face's Hf and 1 hydrogen bond between its H and the face's O", "shortest_distances_Å": {"its N to the face's Hf": 2.45, "its H to the face's O": 1.93}, "bader_charge_of_the_bound_molecule_e": 0.05, "binding_energy_eV": {"r²SCAN+rVV10": -1.4, "rev-vdW-DF2": -1.18, "optB88-vdW": -1.42, "HSE06-D3(BJ)": -1.54, "ωB97M-V": -1.5, "spread": "0.36 eV (26%)"}, "vibrations": "calculated", "desorption": {"log10_prefactor_per_second_at_400_C": 18.1, "log10_rate_constant_per_second": {"r²SCAN+rVV10": [6.0, 8.7, 10.4], "rev-vdW-DF2": [8.1, 10.3, 11.7], "optB88-vdW": [5.8, 8.6, 10.3], "HSE06-D3(BJ)": [4.7, 7.7, 9.6], "ωB97M-V": [5.1, 8.0, 9.8], "spread": [3.4, 2.6, 2.1]}}}, "fastest_reaction_by_r²SCAN+rVV10_at_400_C": {"equation": "OH* + aniline → NHPh* + H₂O", "sort": "condensation of its N–H with the face's O–H group", "lengths_at_its_top_Å": {"N–H, parting": 1.44, "H–O, forming": 1.11, "Hf–N, forming": 2.28}, "reaction_energy_with_the_by_product_in_the_gas_eV": {"r²SCAN+rVV10": 0.28, "rev-vdW-DF2": 0.39, "optB88-vdW": 0.29, "HSE06-D3(BJ)": 0.1, "ωB97M-V": 0.25, "spread": "0.29 eV (104%)"}, "desorption_barrier_of_the_by_product_eV": {"r²SCAN+rVV10": 0.63, "rev-vdW-DF2": 0.58, "optB88-vdW": 0.65, "HSE06-D3(BJ)": 0.58, "ωB97M-V": 0.6, "spread": "0.07 eV (11%)"}, "vibrations": "calculated", "log10_prefactor_per_second_at_400_C": 13.3}, "other_reactions": [{"equation": "aniline → aniline*, which only swaps a proton with the face", "doubts": ["Some of these results are doubtful; see the notes after them."], "r²SCAN+rVV10": {"reaction_energy_eV": -1.37}, "notes_on_the_results": {"doubts": ["At 400 °C its product mostly falls back.", "Its saddle is very loose, or another motion's.", "Bonds other than its own changed too, and the energies include that.", "Its product is the whole molecule again, so its energy is no scission's, and its rate is only that of the swap."]}}]}}, "inhibitor_layers": {"TaN(100)": {"form": "a layer of C₆H₆N from aniline, held by C–Ta and N–Ta bonds (aniline → C₆H₆N* + ½ H₂)", "doubts": ["Some of these results are doubtful; see the notes after them."], "molecules_in_the_cell": 6, "molecules_per_nm2": 3.9, "height_Å": 5.5, "bonds_to_the_face": {"N–Ta": {"for_each_molecule": 1.0, "mean_Å": 2.26}, "C–Ta": {"for_each_molecule": 1.0, "mean_Å": 2.25}}, "share_of_the_face_hidden_from_above": 0.91, "widest_opening_from_above_Å": 1.7, "widest_opening_with_one_missing_Å": 2.9, "energy_of_adding_the_first_eV": {"r²SCAN+rVV10": -1.86, "rev-vdW-DF2": -1.61, "optB88-vdW": -1.74, "spread": "0.25 eV (13%)"}, "loss_by_H₂": {"equation": "C₆H₆N* + H₂ → aniline + H*", "doubts": ["Some of these results are doubtful; see the notes after them."], "note": "In r²SCAN+rVV10 its top is crossed far faster than this, and the rate is set by the escape of what leaves.", "reaction_energy_with_the_by_product_adsorbed_eV": {"r²SCAN+rVV10": -0.61, "rev-vdW-DF2": -0.58, "optB88-vdW": -0.57, "spread": "0.04 eV (7%)"}, "reaction_energy_with_the_by_product_in_the_gas_eV": {"r²SCAN+rVV10": 1.48, "rev-vdW-DF2": 1.26, "optB88-vdW": 1.47, "spread": "0.22 eV (15%)"}, "vibrations": "calculated", "log10_rate_per_molecule_per_second": {"r²SCAN+rVV10": [-5.3, -2.1, -0.1], "rev-vdW-DF2": [-3.1, -0.4, 0.8], "optB88-vdW": [-5.1, -0.1]}, "notes_on_the_results": {"doubts": ["This is of H₂'s binding. The program warned of the electronic state or energy of the bound molecule (unconfirmed state)."]}}, "notes_on_the_results": {"doubts": ["The program warned of the clean slab (uncompensated moments).", "The single point of the cell with 5 molecules lies 0.10 eV below its relaxation's last energy, so the two are in unlike electronic states.", "The program warned of the cell with 6 molecules (unconfirmed state)."]}}, "HfO₂": {"form": "a layer of C₆H₆N from aniline, held by N–Hf bonds, in place of some of the face's OH (aniline + OH* → C₆H₆N* + H₂O)", "molecules_in_the_cell": 5, "bonds_to_the_face": {"N–Hf": {"for_each_molecule": 1.6, "mean_Å": 2.26}}, "share_of_the_face_hidden_from_above": 0.95, "widest_opening_from_above_Å": 1.2, "widest_opening_with_one_missing_Å": 2.3, "face's_protons_left_in_the_cell": {"O–H": 3}, "energy_of_adding_the_first_eV": {"r²SCAN+rVV10": 0.23, "rev-vdW-DF2": 0.34, "optB88-vdW": 0.24, "HSE06-D3(BJ)": 0.04, "ωB97M-V": 0.19, "spread": "0.30 eV (130%)"}, "loss_by_heat": {"equation": "C₆H₆N* + H* → aniline", "doubts": ["Some of these results are doubtful; see the notes after them."], "reaction_energy_with_the_by_product_in_the_gas_eV": {"r²SCAN+rVV10": 1.11, "rev-vdW-DF2": 0.84, "optB88-vdW": 1.06, "HSE06-D3(BJ)": 1.26, "ωB97M-V": 1.13, "spread": "0.42 eV (38%)"}, "vibrations": "calculated and estimated", "log10_rate_per_molecule_per_second": {"r²SCAN+rVV10": [4.8, 7.6, 9.0], "rev-vdW-DF2": [6.7, 8.4, 9.4], "optB88-vdW": [7.2, 9.0], "HSE06-D3(BJ)": [6.8, 8.6], "ωB97M-V": [3.7, 6.9, 8.7]}, "notes_on_the_results": {"doubts": ["A stretch of its way has no located saddle, and a higher one may lie there.", "Its top has no imaginary vibration among the atoms that were moved, so it's very flat, or needs more of the face to move.", "The layer is crowded, in that its weakest molecule gains 0.5 eV less than a lone one in r²SCAN+rVV10. Any one molecule's loss can relieve that, so a fast loss may only thin the layer."]}}, "loss_by_H₂": {"equation": "C₆H₆N* + H₂ → aniline + H*", "doubts": ["Some of these results are doubtful; see the notes after them."], "reaction_energy_with_the_by_product_in_the_gas_eV": {"r²SCAN+rVV10": 1.56, "rev-vdW-DF2": 1.39, "optB88-vdW": 1.67, "HSE06-D3(BJ)": 1.59, "ωB97M-V": 1.56, "spread": "0.28 eV (18%)"}, "vibrations": "calculated", "log10_rate_per_molecule_per_second": {"r²SCAN+rVV10": [-6.9, -4.4, -3.0], "rev-vdW-DF2": [-6.7, -4.5, -3.0], "optB88-vdW": [-7.7, -4.7, -3.2], "HSE06-D3(BJ)": [-6.9, -2.8], "ωB97M-V": [-7.1, -4.7, -3.2]}, "notes_on_the_results": {"doubts": ["A path with a saddle 0.15 eV lower was passed over, for its poorer product or its other stages.", "The layer is crowded, in that its weakest molecule gains 0.5 eV less than a lone one in r²SCAN+rVV10. Any one molecule's loss can relieve that, so a fast loss may only thin the layer."]}}, "notes_on_the_results": {"doubts": ["At 200 °C, with the inhibitor at 100 Pa and what it gives off at 0.1 Pa, this layer's free energy is about 1.2 eV a cell above that of the clean face, by r²SCAN+rVV10 and a lone molecule's thermal terms. So it would fill only with more of the inhibitor, or less of that gas."]}}}, "precursor_on_a_full_layer": {"HfO₂": {"note": "These take the layer as given, though r²SCAN+rVV10 doesn't show it to stay at 250 or 400 or 550 °C.", "cell": "1.19 nm², with 160 atoms in the slab and its layer, 1×1 k-points and a cutoff of 540 eV", "doubts": ["Some of these results are doubtful; see the notes after them."], "not_searched": ["The clean face's reaction O–H* + MoO₂Cl₂ → O–MoOCl₂(OH)* wasn't searched here."], "whole_molecule": {"held_by": "hydrogen bonding of its O to an inhibitor's H", "shortest_distances_Å": {"its O to an inhibitor's H": 2.2}, "height_of_its_Mo_above_the_undisturbed_layer's_highest_heavy_atom_Å": -0.7, "bader_charge_of_the_bound_molecule_e": -0.09, "binding_energy_eV": {"r²SCAN+rVV10": -0.51, "optB88-vdW": -0.58, "HSE06-D3(BJ)": -0.58}, "vibrations": "estimated", "desorption": {"log10_rate_constant_per_second": {"r²SCAN+rVV10": [12.8, "at once", "at once"], "rev-vdW-DF2": ["at once", "at once", "at once"], "optB88-vdW": [12.2, "at once", "at once"], "HSE06-D3(BJ)": [12.2, "at once", "at once"]}}}, "fastest_reaction_by_r²SCAN+rVV10_at_400_C": {"doubts": ["Some of these results are doubtful; see the notes after them."], "sort": "exchange of its Cl with the face's O–H", "lengths_at_its_top_Å": {"O–H, parting": 1.41, "H–Cl, forming": 1.42, "Mo–O, forming": 1.82}, "reaction_energy_with_the_by_product_in_the_gas_eV": {"r²SCAN+rVV10": 0.06, "rev-vdW-DF2": 0.25, "optB88-vdW": 0.05, "HSE06-D3(BJ)": 0.14, "spread": "0.20 eV"}, "vibrations": "calculated and from the clean face and estimated", "log10_prefactor_per_second_at_400_C": 10.7, "notes_on_the_results": {"doubts": ["Its saddle wasn't followed down to the reactants and the products.", "In the learned potential its products didn't keep the equation's bonds while they lay together on the surface, so only their energy apart is given.", "Other bonds changed too, or an inhibitor was pushed up, and the energies include that."]}}, "other_reactions": [{"doubts": ["Some of these results are doubtful; see the notes after them."], "notes_on_the_results": {"doubts": ["At 400 °C its product mostly falls back.", "Its saddle wasn't followed down to the reactants and the products."]}}, {"doubts": ["Some of these results are doubtful; see the notes after them."], "r²SCAN+rVV10": {"reaction_energy_with_the_by_product_in_the_gas_eV": -0.16}, "notes_on_the_results": {"doubts": ["Its saddle wasn't followed down to the reactants and the products.", "Its saddle is so flat that the precursor's and the reacting atoms' vibrations show no unstable mode, so it may be only a shoulder.", "Other bonds changed too, or an inhibitor was pushed up, and the energies include that."]}}], "notes_on_the_results": {"doubts": ["D3's coefficients for Mo switch near these structures, by a step of about 0.15 eV for each such atom, so HSE06-D3(BJ)'s values are less sure."]}}}, "precursor_on_a_layer_with_one_molecule_missing": {"TaN(100)": {"cell": "1.54 nm², with 161 atoms in the slab and its layer, 3×3 k-points and a cutoff of 540 eV", "not_searched": ["No further reaction was searched, since in the learned potential the precursor reacts freely with the face itself."], "whole_molecule": {"held_by": "bonding of its O to the face's Ta, bonding of its Cl to the face's Ta, bonding of its Mo to the face's N, bonding of its Mo to an inhibitor's C and hydrogen bonding of its O to an inhibitor's H", "shortest_distances_Å": {"its Cl to the face's Ta": 2.44, "its O to the face's Ta": 1.8}, "height_of_its_Mo_above_the_undisturbed_layer's_highest_heavy_atom_Å": -2.9, "bader_charge_of_the_bound_molecule_e": -1.96, "binding_energy_eV": {"r²SCAN+rVV10": -6.05, "rev-vdW-DF2": -5.14, "optB88-vdW": -5.42, "spread": "0.91 eV (15%)"}, "vibrations": "estimated", "desorption": {"log10_prefactor_per_second_at_400_C": 19.8, "log10_rate_constant_per_second": {"r²SCAN+rVV10": [-37.8, -24.9, -16.8], "rev-vdW-DF2": [-29.0, -18.1, -11.2], "optB88-vdW": [-31.7, -20.2, -13.0], "spread": [8.8, 6.8, 5.6]}}}, "other_reactions": [{"equation": "MoO₂Cl₂ → its products* (Mo–Cl parted)", "doubts": ["Some of these results are doubtful; see the notes after them."], "r²SCAN+rVV10": {"reaction_energy_eV": -5.5}, "notes_on_the_results": {"doubts": ["No barrier was found.", "At 400 °C its product mostly falls back.", "That nothing hinders its way from the gas is the learned potential's finding alone."]}}]}, "HfO₂": {"note": "These take the layer as given, though r²SCAN+rVV10 doesn't show it to stay at 250 or 400 or 550 °C.", "cell": "1.19 nm², with 149 atoms in the slab and its layer, 1×1 k-points and a cutoff of 540 eV", "doubts": ["Some of these results are doubtful; see the notes after them."], "not_searched": ["The clean face's reaction O–H* + MoO₂Cl₂ → O–MoOCl₂(OH)* wasn't searched here.", "The products of scission of its Mo–Cl bond were only the bound precursor, with a bridging ligand."], "whole_molecule": {"held_by": "bonding of its Mo to the face's O, bonding of its O to the face's Hf and bonding of its Cl to the face's Hf", "shortest_distances_Å": {"its Mo to the face's O": 2.04, "its O to the face's Hf": 2.38}, "height_of_its_Mo_above_the_undisturbed_layer's_highest_heavy_atom_Å": -4.0, "bader_charge_of_the_bound_molecule_e": -0.22, "binding_energy_eV": {"r²SCAN+rVV10": -1.29, "rev-vdW-DF2": -0.87, "HSE06-D3(BJ)": -1.29}, "vibrations": "estimated", "desorption": {"log10_prefactor_per_second_at_400_C": 18.3, "log10_rate_constant_per_second": {"r²SCAN+rVV10": [6.0, 8.7, 10.5], "rev-vdW-DF2": [11.9, 13.0], "optB88-vdW": [7.4, 9.8, 11.4], "HSE06-D3(BJ)": [6.0, 8.8, 10.5]}}}, "fastest_reaction_by_r²SCAN+rVV10_at_400_C": {"doubts": ["Some of these results are doubtful; see the notes after them."], "sort": "exchange of its Cl with the face's O–H", "lengths_at_its_top_Å": {"O–H, parting": 1.4, "H–Cl, forming": 1.44, "Mo–O, forming": 1.89}, "reaction_energy_with_the_by_product_in_the_gas_eV": {"r²SCAN+rVV10": -0.41, "rev-vdW-DF2": -0.22, "optB88-vdW": -0.4, "HSE06-D3(BJ)": -0.64, "spread": "0.42 eV (102%)"}, "vibrations": "calculated and from the clean face and estimated", "log10_prefactor_per_second_at_400_C": 13.2, "notes_on_the_results": {"doubts": ["Its own way in had a hump, which isn't counted, since in the learned potential another pose gets to the face more easily. No path between the two was searched.", "In DFT its products didn't keep the equation's bonds while they lay together on the surface, so only their energy apart is given.", "Other bonds changed too, or an inhibitor was pushed up, and the energies include that."]}}, "notes_on_the_results": {"doubts": ["Other bonds changed too, or an inhibitor was pushed up, and the energies include that.", "D3's coefficients for Mo switch near these structures, by a step of about 0.14 eV for each such atom, so HSE06-D3(BJ)'s values are less sure."]}}}, "comparison": {"about": "These are calculated steps on ideal slabs, and no forecast of whether or where a film grows, even where the methods agree. A rule that we built on such steps called 22 of 50 published cases of selective deposition rightly (44%), where always saying “no selectivity” gets 25. What follows comes from the same states as the rates above. The precursor's uptake is how often an empty site gains it for at least a second. Where the bound molecule stays that long, every collision is assumed to count, less any that a calculated saddle before that state turns back. Otherwise it's the collisions times the chance of its likeliest reaction that leaves its central atom there. It has a range where a product can fall back or carry that atom off, or where the whole molecule, if it ignored its neighbours, would fill most sites but leaves within a second, as the further step that uses that state up takes a second or no time. Where r²SCAN+rVV10 has a by-product leave within that second, its calculated exit is the further step, and gives no range. By our own criterion the inhibitor stays where a lone molecule takes the layer's form within 100 s at 100 Pa, and then can't return to the gas within a second. A form that loses an H to a metal, or an acidic one to a bare metallic nitride's N or a metal's adsorbed O (whose hop to the metal is assumed), stays instead unless it's over 0.2 eV uphill in free energy, with that H adsorbed or gone as H₂ at 0.1 Pa, and always where we lack the H's energy. The layer is then taken to be complete, unless heat removes one of its molecules, or takes one over the top of a scission on a metal (other than a β hydrogen's), within a second, which may only thin it, and the precursor then has no rate. Nor has it where a form that wouldn't last crosses such a top, or loses one of two fragments other than H, sooner than it returns to the gas. Otherwise, where no form stays the surface is taken to be clean, though a few molecules may still break there, and where only another form does, whose layer wasn't calculated, the precursor has no rate. A layer is full by our own cut-off on what a further molecule gains, and a missing molecule's site is as it was before the inhibitor came. Further bonds, cross-links and reactions of a molecule's leftover ligands are left out, and only a few sorts of loss were searched. A form that has given off a by-product is assumed not to return, though on a hydroxylated oxide it might, by taking a neighbouring OH's proton.", "the_inhibitor's_fate": {"TaN(100)": {"note": "These leave out its decomposition, which has no calculated rate.", "r²SCAN+rVV10": ["stays unless it decomposes", "stays unless it decomposes", "stays unless it decomposes"], "rev-vdW-DF2": ["stays unless it decomposes", "stays unless it decomposes", "stays unless it decomposes"], "optB88-vdW": ["stays unless it decomposes", "stays unless it decomposes", "stays unless it decomposes"]}, "HfO₂": {"r²SCAN+rVV10": ["thins or decomposes", "thins or decomposes", "thins or decomposes"], "rev-vdW-DF2": ["thins or decomposes", "thins or decomposes", "thins or decomposes"], "optB88-vdW": ["thins or decomposes", "thins or decomposes", "thins or decomposes"], "HSE06-D3(BJ)": ["thins or decomposes", "thins or decomposes", "thins or decomposes"], "ωB97M-V": ["thins or decomposes", "thins or decomposes", "thins or decomposes"]}}, "log10_of_the_precursor's_uptake_on_TaN(100)_over_that_on_HfO₂": {"without the inhibitor": {"r²SCAN+rVV10": [0.0, 0.0, 0.0], "rev-vdW-DF2": [0.0, 0.0, 0.1], "optB88-vdW": [0.0, 0.0, 0.0], "spread": [0.0, 0.0, 0.1]}}, "at_400_C": {"the inhibitor": "By r²SCAN+rVV10, on TaN(100) the inhibitor stays unless it decomposes, and on HfO₂ it thins or decomposes. On TaN(100) H₂ removes a better-held molecule of the layer in about 10^2 s (C₆H₆N* + H₂ → aniline + H*, +1.5 eV). What that leaves can differ from the calculated gap. On TaN(100) no rate is given for the layer's loss by heat. On HfO₂ heat removes a better-held molecule of the layer in very roughly 10^-8 s (C₆H₆N* + H* → aniline, +1.1 eV). What that leaves can differ from the calculated gap.", "without the inhibitor": "By r²SCAN+rVV10, on TaN(100) the precursor binds by 6.8 eV and stays, and is assumed to be taken up at every collision, which is an upper limit, as any barrier on its way in is left out. On HfO₂ the precursor is taken up by reacting (O–H* + MoO₂Cl₂ → O–MoO₂Cl* + HCl), at very roughly 10^4 s⁻¹. On HfO₂ the top is approximate, so the rate is rough. Its calculated uptake is within tenfold on the two by all 3 methods. It's over 1 s⁻¹ on both by all 3 methods."}}}